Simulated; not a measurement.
{"series": "The resistivity of foreign atoms between the sites of Al3Li", "what_changes": "the foreign element", "about": "These values are gathered from the members' own records, and the series may have further members that aren't given here. A pair of members is compared in the methods that have both. The methods disagree on it if two put it in opposite orders, each by more than any stated margin, and it's otherwise too close to tell if one is within that margin. Signs are counted likewise. A percentage is null where the mean size is within the margin. Agreement between methods doesn't show that they're right.", "quantities": [{"quantity": "the added resistivity in the dilute limit, in µΩ·cm per at.%, as a mean over directions", "methods_and_checks": ["The cold residual resistivity of a lone relaxed defect, by plane-wave PAW DFT, with no spin–orbit coupling. This method passed its lab check on elemental metals. The main method differed from the measured residual resistivities of 67 solutes and vacancies, in 12 elemental metals, by 30% on average, where our limit for passing is 35%. The 6 vacancies were off by a factor of 1.6 on average (5 too high), and the 12 solutes in cobalt by a factor of 1.6 on average (11 too low). The worst was a magnetic solute, too low by a factor of 4.9 in r²SCAN, but within a quarter in three other functionals. The main method differed from 6 less certain values, among them Ru's only two, by a factor of 2.3 on average. We found no measurement for Rh, Ir or a compound."], "members": [{"member": "C", "note": "Its r²SCAN energy of formation is about 0.3 eV higher than in the small cell, and so may not have converged.", "r²SCAN": 10.6, "PBEsol": 10.0, "RPBE": 10.1, "LAK": 11.0}, {"member": "N", "note": "Its r²SCAN energy of formation is about 0.3 eV higher than in the small cell, and so may not have converged.", "r²SCAN": 9.45, "PBEsol": 9.03, "RPBE": 8.98, "LAK": 9.79}, {"member": "O", "r²SCAN": 7.19, "PBEsol": 6.98, "RPBE": 7.02, "LAK": 7.37}, {"member": "Cl between the sites, with one or more host atoms displaced", "note": "A host atom has moved 2.90 Å from its site, so the method is less reliable for it.", "r²SCAN": 13.6, "PBEsol": 13.0, "RPBE": 13.1, "LAK": 14.1}], "agreement": {"margin": 0.1, "all methods": {"on_each_member's_sign": {"agree": 4, "disagree": 0}, "on_each_pair's_order": {"agree": 6, "disagree": 0}}, "PBEsol against r²SCAN": {"on_each_member's_sign": {"agree": 4, "disagree": 0}, "on_each_pair's_order": {"agree": 6, "disagree": 0}, "mean_difference": -0.457, "mean_absolute_difference_as_percent_of_the_mean_size": 4.5, "mean_absolute_difference_in_changes_between_members_as_percent_of_their_mean_size": 6.6}, "RPBE against r²SCAN": {"on_each_member's_sign": {"agree": 4, "disagree": 0}, "on_each_pair's_order": {"agree": 6, "disagree": 0}, "mean_difference": -0.41, "mean_absolute_difference_as_percent_of_the_mean_size": 4.0, "mean_absolute_difference_in_changes_between_members_as_percent_of_their_mean_size": 5.0}, "LAK against r²SCAN": {"on_each_member's_sign": {"agree": 4, "disagree": 0}, "on_each_pair's_order": {"agree": 6, "disagree": 0}, "mean_difference": 0.355, "mean_absolute_difference_as_percent_of_the_mean_size": 3.5, "mean_absolute_difference_in_changes_between_members_as_percent_of_their_mean_size": 5.0}}}]}